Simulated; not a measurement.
{"formula": "LiHf2Al9", "space_group": "P4/mmm", "property": "optical response and colour of a metal", "method": {"name": "r²SCAN", "program": "dft", "known_error": "In our tests on 21 metals, its reflectance near 633 nm missed the measured one by 4 percentage points in the median, but by 19 to 28 in copper, TiN and AuAl₂, and in an earlier test by 38 in VN."}, "notes": ["The spectrum is that of independent particles, without local fields or spin–orbit coupling. The free electrons' damping isn't calculated, but taken as 0.1 eV. The transitions between bands are smeared by 0.1 eV, and their lifetimes, which would smooth peaks and dips, are left out.", "A reflectance is a flat surface's at normal incidence, and the colour is that of its mirror reflection in daylight. They and ε are means over polarisations. The film is free-standing and has that mean ε, and the sunlight is AM1.5G. The sphere is far smaller than the wavelength, and a value for a range is a mean over photon energy.", "The lowest plasmon is taken as the first energy at which ε₁ rises through zero with an ε₂ under 2, or under 5 if that zero is sharp. The strongest peak of energy loss can lie far higher. Over 8 eV ε₁ often grazes zero, so the plasmon can be many eV wide, and another zero could have counted. Its energy hasn't been tested against measurement."], "values": {"unscreened_plasma_energy_of_free_electrons_eV": 5.43, "least_unscreened_plasma_energy_over_polarisations_eV": 5.1, "polarisation_of_plasmon_and_onset": "none, as they are those of the mean ε", "lowest_plasmon_eV": 16.17, "interband_onset_eV": null, "reflectance_percent": {"450 nm": 62, "550 nm": 62, "633 nm": 60, "650 nm": 60}, "permittivity_at_633_nm": {"ε1": -1.4, "ε2": 30}, "interband_ε2": {"0.5 eV": 60, "0.75 eV": 45, "1 eV": 44, "1.25 eV": 32, "1.5 eV": 29, "2 eV": 29, "3 eV": 20, "5 eV": 8.2}, "plasmonic_quality_−ε1/ε2_at_633_nm": 0.05, "colour_CIELAB": {"L*": 83, "a*": -1, "b*": 0, "C*": 1}, "sunlight_absorbed_by_an_opaque_piece_percent": 35, "daylight_through_a_10_nm_film_percent": 14, "width_of_hyperbolic_range_eV": 0.0, "absorption_of_a_small_sphere_in_water_um2_per_um3": {"400 to 700 nm": 10, "700 to 1350 nm": 4.2}, "mean_interband_ε2_from_800_to_2500_nm": 40}, "structure": {"cell": {"a": 4.039, "c": 12.123}, "sites": [["Li", "1a", 0, 0, 0], ["Hf", "2g", 0, 0, 0.3329], ["Al", "1c", 0.5, 0.5, 0], ["Al", "2e", 0, 0.5, 0.5], ["Al", "2h", 0.5, 0.5, 0.3308], ["Al", "4i", 0, 0.5, 0.1603]], "relaxed_in": "r²SCAN", "starting_structure": "a calculated one from the Alexandria database"}, "ground_state": {"method": "r²SCAN", "program": "dft", "energy_above_hull_meV_per_atom": 18, "magnetic_order": "none"}, "notes_on_the_results": {"notes": ["The free electrons' plasma energy is 5.43 eV (5.6 across c and 5.1 along c). With the transitions between bands, the lowest plasmon lies at 16.17 eV, where the mean ε₁ rises through zero and ε₂, with the free electrons' part, is 0.15.", "The mean ε₂ of the transitions between bands is already over 1 at 0.3 eV, the lowest energy that is looked at, so no onset is given. A clear window, in which it stays under 1 just above the plasmon, is looked for only where the plasmon lies under 5 eV.", "At 633 nm, depending on the polarisation, it reflects 58% across c and 64% along c, a contrast of 6 points.", "The absorption of a small sphere of it in water has no strong, clear peak between 0.5 and 5 eV, but rises to 52 μm² per μm³ by 5 eV. The sphere's plasmon needs ε₁ near −3.5 and a small ε₂.", "From 1.30 eV to 1.73 eV, ε₁ is negative for one polarisation and positive for another. But to count as hyperbolic it has to be larger in size than ε₂ in both, and no such range is 0.05 eV wide. Within that stretch it comes nearest at 1.55 eV, where ε is −4.2 + 27i across c and 5.3 + 36i along c."]}, "run_times": {"this_property": ["r²SCAN single point with independent-particle optics (12 atoms, 324 k-points, 162-point k-mesh for the optics, 114 bands, k·p interpolation between the k-points): 96 s on 4 vCPUs (Intel Xeon)."]}}